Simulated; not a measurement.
{"formula": "CdZnSe2", "space_group": "P3m1", "property": "point defect", "of": {"defect": "Se on Zn's site"}, "method": {"name": "HSE06 supercell at one k-point, with the atoms held where r²SCAN+rVV10 left them after a search in PBEsol, and corrected for its size", "program": "VASP 6.6.1, with our DFT code for the band gap and the permittivities, and pydefect 0.10.1 for the correction"}, "notes": ["Charges from +4 to −2 were calculated, in a supercell of 48 atoms whose images lie 10.7 Å apart. There, at one mean-value k-point, away from Γ, VASP relaxed 27 defect structures with PBEsol, and then, with r²SCAN+rVV10, the best at each charge that the defect held. A relaxation stops, often at its first step in the second functional, once it is predicted to gain under 4 meV more in the first or 8 meV in the second, and that gain is counted. One that runs out of steps may have up to 50 meV left. The size correction (after Kumagai and Oba) uses a static permittivity of 9.5 to 9.7 by axis.", "Only the nearest neighbours are listed, so longer bonds may be left out.", "The remaining notes are on the crystal's structure and ground state.", "The gap in r²SCAN+rVV10 is typically 20 to 30% too narrow, by our tests."], "caution": "Some of these results are doubtful; see the notes after them.", "values": {"host_band_gap_eV": 1.76, "stable_charges": [1, 0, -2], "further_charges_may_be_stable": true, "transition_levels": [{"charges": "+1/0", "above_valence_band_eV": 0.21, "below_conduction_band_eV": 1.55}, {"charges": "0/-2", "above_valence_band_eV": 1.55, "below_conduction_band_eV": 0.21}]}, "structure": {"cell": {"a": 4.13, "c": 6.857}, "sites": [["Cd", "1a", 0, 0, 0], ["Zn", "1b", "1/3", "2/3", 0.492], ["Se", "1a", 0, 0, 0.3836], ["Se", "1b", "1/3", "2/3", 0.8476]], "relaxed_in": "r²SCAN+rVV10", "starting_structure": "a calculated one from the Open Quantum Materials Database"}, "ground_state": {"method": "r²SCAN+rVV10", "program": "our DFT code", "energy_above_hull_meV_per_atom": 29, "magnetic_order": "none"}, "notes_on_the_results": {"notes": ["VASP then ran HSE06 on five of the defect's structures and on the perfect cell, with the atoms held. Those are the states that were stable in r²SCAN or might become so, and the hybrid hasn't tested any other charge. The valence-band top is the perfect cell's highest level, moved by r²SCAN's step from its k-point to the true top, and the gap of 1.8 eV is HSE06's by our DFT code.", "As the Fermi level rises through the gap, the defect's charge goes from +1 to 0, then −2. (+1/0) lies 0.21 eV above the valence-band top and 1.55 eV below the conduction-band bottom. (0/−2) lies 1.55 eV above the valence-band top and 0.21 eV below the conduction-band bottom. It takes more than one electron at once, but there the charge −1 lies 0.08 eV higher, so near that a negative U isn't shown.", "Counting from the valence-band top, the study from r²SCAN+rVV10's energies, in the same gap, has (+1/0) at 0.24 eV; (0/−2) at 1.41 eV.", "At a charge of +1, with one unpaired electron and 77% of the atoms' spin on two Se, it has 3 Se at 2.44 to 2.63 Å, where Zn had 4 Se at 2.44 to 2.50 Å (of which 1 Se is now 3.15 Å away), and lies 0.5 Å off the site. At a charge of 0, it has 3 Se at 2.45 to 2.63 Å, where Zn had 4 Se at 2.44 to 2.50 Å (of which 1 Se is now 3.47 Å away), and lies 0.9 Å off the site. At a charge of −2, it has 2 Se at 2.49 to 3.00 Å, 1 Zn at 2.52 Å and 1 Cd at 2.76 Å, where Zn had 4 Se at 2.44 to 2.50 Å (of which 2 Se are now 3.49 to 3.78 Å away), and lies 1.8 Å off the site, and one Se atom has moved 1.3 Å away from the defect's site.", "That near the conduction-band bottom, and at so high a charge, (0/−2) may not lie in the gap at all, given the error of the correction for the cell's size.", "The remaining notes are on the crystal's structure and ground state.", "Another structure of this formula, one built by analogy in space group I-42d, lies 25 meV per atom below the crystal."], "on_the_method": {"known_error": "This sort of defect wasn't checked systematically, but donors' levels deeper than 0.1 eV were 0.3 eV from measured ones on average, and anion vacancies' 0.5 eV."}}, "run_times": {"this_property": ["Our DFT code, r²SCAN single point, 2 runs (4 atoms): 5 s (144 k-points) and 8 s (450 k-points) on 4 vCPUs (AMD EPYC).", "Our DFT code, r²SCAN single point with band energies, 2 runs (4 atoms, 144 k-points): 7 s (bands at 4 k-points) and 10 s (bands at 82 k-points) on 4 vCPUs (AMD EPYC).", "Our DFT code, HSE06 single point (4 atoms, 196 k-points): 22 s on 16 vCPUs (Intel Xeon).", "Our DFT code, r²SCAN single point with band energies (4 atoms, 240 k-points, bands at 4 k-points): 9 s on 4 vCPUs (Intel Xeon).", "Our DFT code, r²SCAN DFPT Γ-point phonons, permittivity and Born charges with their ground state (4 atoms, 288 k-points, 648-point k-mesh for the density and further k-points of its own for the field's response): 41 s on 16 vCPUs (Intel Xeon).", "pydefect, finite-size charge corrections, 29 runs: 2 to 5 s each on 4 vCPUs, summing to 75 s.", "Its runs, timed or not, include those on the perfect crystal, and the semilocal search for the defect's structures."]}}